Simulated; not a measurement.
{"formula": "C15H10Br2O", "space_group": "P-1", "property": "relaxed structure and formation energy", "method": {"name": "r²SCAN+rVV10", "program": "dft", "known_error": "On molecular and organic crystals with hydrogen in our tests, none with a Hubbard U, it put 14 formation energies 0.1 eV per atom below their measured enthalpies, and made volumes 5% too small, on average. Its competing phases and elements may have used any of our builds. Put on one zero, their energies agreed within 0.13 meV per atom in nine of ten, but about one magnetic run in fifty ended in another state."}, "notes": ["The hull is built from a list of measured and predicted phases of these elements, in the same method. Most of those were relaxed by a learned potential and then loosely by DFT, which in a few left the potential's cell as it was.", "The formation energy leaves out zero-point energy, which matters with so much hydrogen.", "The cohesive energy is relative to free atoms, and not to free molecules.", "An organic compound can lie far above the hull and still keep, since its bonds change only over high barriers.", "The groups are judged by their atoms' distances, and leave out bonds to metals.", "A label such as C1 counts that element's sites, in the structure's order.", "The formation energy is relative to graphite, H₂ molecules, O₂ molecules and solid Br₂.", "Our list of phases has no other structure of this formula, so none was compared.", "In a crystal of molecules, the gap in r²SCAN+rVV10 was typically 35 to 45% narrower than by G₀W₀ in our tests."], "structure": {"cell": {"a": 5.705, "b": 11.127, "c": 11.67, "alpha": 114.62, "beta": 99.97, "gamma": 99.11}, "sites": [["C", "2i", 0.0118, 0.4705, 0.3041], ["C", "2i", 0.0172, 0.1654, 0.3487], ["C", "2i", 0.0327, 0.4195, 0.6505], ["C", "2i", 0.0839, 0.2848, 0.5965], ["C", "2i", 0.1031, 0.1399, 0.2381], ["C", "2i", 0.1668, 0.2595, 0.4721], ["C", "2i", 0.2899, 0.2752, 0.6935], ["C", "2i", 0.3152, 0.7507, 0.151], ["C", "2i", 0.3392, 0.2103, 0.2535], ["C", "2i", 0.3333, 0.147, 0.663], ["C", "2i", 0.3577, 0.6226, 0.1178], ["C", "2i", 0.4005, 0.3311, 0.4841], ["C", "2i", 0.4436, 0.3896, 0.8036], ["C", "2i", 0.4697, 0.8671, 0.2593], ["C", "2i", 0.4892, 0.3073, 0.3755], ["H", "2i", -0.0129, 0.066, 0.1422], ["H", "2i", 0.0497, 0.3726, 0.2639], ["H", "2i", 0.1661, 0.889, 0.6621], ["H", "2i", 0.2019, 0.7993, 0.3658], ["H", "2i", 0.2158, 0.0571, 0.577], ["H", "2i", 0.2366, 0.5328, 0.0333], ["H", "2i", 0.3277, 0.6374, 0.6138], ["H", "2i", 0.4121, 0.49, 0.8278], ["H", "2i", 0.4328, 0.9664, 0.2842], ["H", "2i", 0.5191, 0.4046, 0.5796], ["O", "2i", 0.1352, 0.8198, 0.4407], ["Br", "2i", 0.033, 0.7678, 0.0513], ["Br", "2i", 0.4657, 0.172, 0.1051]], "relaxed_in": "r²SCAN+rVV10", "before_relaxation": {"source": "a measured one from the Crystallography Open Database", "space_group": "P-1", "cell": {"a": 5.791, "b": 11.325, "c": 11.907, "alpha": 115.67, "beta": 99.43, "gamma": 97.91}, "sites": [["C", "2i", 0.0116, 0.4761, 0.3093], ["C", "2i", 0.0266, 0.1636, 0.3476], ["C", "2i", 0.0352, 0.417, 0.6473], ["C", "2i", 0.0921, 0.2826, 0.5935], ["C", "2i", 0.1082, 0.1394, 0.2376], ["C", "2i", 0.1726, 0.2554, 0.469], ["C", "2i", 0.295, 0.2749, 0.6894], ["C", "2i", 0.3199, 0.7493, 0.1556], ["C", "2i", 0.3365, 0.209, 0.2505], ["C", "2i", 0.3406, 0.1481, 0.6613], ["C", "2i", 0.3638, 0.6232, 0.125], ["C", "2i", 0.3996, 0.3258, 0.479], ["C", "2i", 0.441, 0.3879, 0.7966], ["C", "2i", 0.4675, 0.8644, 0.2613], ["C", "2i", 0.4833, 0.3029, 0.3698], ["H", "2i", 0.013, 0.076, 0.154], ["H", "2i", 0.066, 0.4, 0.287], ["H", "2i", 0.113, 0.885, 0.666], ["H", "2i", 0.173, 0.801, 0.383], ["H", "2i", 0.258, 0.075, 0.594], ["H", "2i", 0.284, 0.546, 0.059], ["H", "2i", 0.365, 0.65, 0.622], ["H", "2i", 0.409, 0.474, 0.812], ["H", "2i", 0.434, 0.948, 0.281], ["H", "2i", 0.494, 0.384, 0.557], ["O", "2i", 0.1212, 0.8205, 0.4425], ["Br", "2i", 0.045, 0.7642, 0.0547], ["Br", "2i", 0.4556, 0.1747, 0.102]]}}, "values": {"formation_energy_eV_per_atom": 0.053, "energy_above_hull_meV_per_atom": 289, "cohesive_energy_eV_per_atom": 5.12, "band_gap_eV": 3.99, "gap_is_direct": false, "least_direct_gap_eV": 4.02, "density_g_per_cm3": 1.9, "volume_Å3_per_atom": 11.45, "magnetic_order": "none", "covalent_groups_of_non_metals_per_formula_unit": {"C15H10Br2O": 1}, "dimensions_of_bonding": 0, "is_polar": false, "nearest_neighbours_Å": {"H–O": 0.97, "C–H": 1.07, "C–C": 1.2, "C–O": 1.43, "C–Br": 1.9}, "neighbours": {"C1": "1 H at 1.07 Å and 1 C at 1.20 Å", "C2, C5, C10, C11, C12, C13, C14 and C15": "1 H at 1.08 to 1.09 Å and 2 C at 1.39 Å (C–C–C 118 to 121°)", "C3": "2 C at 1.20 and 1.46 Å (179° apart)", "C4": "1 O at 1.43 Å and 3 C (1 at 1.46 and 2 at 1.53 Å)", "C6 and C7": "3 C at 1.39 to 1.53 Å", "C8 and C9": "2 C at 1.39 Å (121 to 122° apart) and 1 Br at 1.90 Å", "H1, H2, H3, H5, H6, H7, H8, H9 and H10": "1 C at 1.07 to 1.09 Å", "H4": "1 O at 0.97 Å, facing 1 Br at 3.48 Å (O–H···Br 139°, beyond van der Waals contact)", "O": "1 H at 0.97 Å and 1 C at 1.43 Å", "Br1 and Br2": "1 C at 1.90 Å"}, "lowest_mixture_of_other_formulas": [{"formula": "C", "share_of_atoms": 0.482}, {"formula": "CH4", "space_group": "I-43m", "share_of_atoms": 0.268, "formation_energy_eV_per_atom": -0.258, "structure_is_from": "the Materials Project"}, {"formula": "(H3O)Br", "space_group": "R3m", "share_of_atoms": 0.179, "formation_energy_eV_per_atom": -0.827, "structure_is_from": "the Materials Project"}, {"formula": "HBr", "space_group": "Cmc2_1", "share_of_atoms": 0.071, "formation_energy_eV_per_atom": -0.264, "structure_is_from": "the Materials Project"}], "energy_above_that_mixture_meV_per_atom": 289}, "measured": ["Measured at 150 K: a = 5.791 Å, b = 11.325 Å, c = 11.907 Å, α = 115.67°, β = 99.43° and γ = 97.91° (Bilton et al., Acta Crystallographica B, 2000; COD 2102181). The relaxed volume is 5.0% smaller. In the measured cell, the relaxed fractional coordinates put every atom but H within 0.10 Å of its measured place, and every H within 0.34 Å. A measured place of H is often rough, above all where it was found with X-rays, which hardly see H and put it too near the atom that it is bonded to."], "notes_on_the_results": {"notes": ["DFT reaches this structure both by itself and after a learned potential has taken the relaxation's first steps. No distortion of lower symmetry was looked for, except any that an order of spins or orbitals brings, so the crystal may be unstable against one.", "Its volume ends 5% smaller than in the measured structure from which it began. The calculation leaves out thermal and zero-point expansion.", "The strongest bonds, judged by their lengths, form separate C₁₅H₁₀OBr₂ groups, and the shortest contact between those is C–H at 2.35 Å. Between atoms other than H it is C–O at 3.23 Å.", "No moments survive from a start with parallel spins.", "The band gap is indirect, from the zone-boundary point k = (0, 0, 0.5) to a point near k = (0.47, −0.28, 0.12). The least direct gap lies at the zone-boundary point k = (0, 0, 0.5). Here k is in the reciprocal axes of the conventional cell."]}, "run_times": {"relaxation_and_ground_state": ["The learned potential PET-MAD, first guess at the structure, which DFT may not use (56 atoms): 55 s on 4 vCPUs (AMD EPYC).", "r²SCAN+rVV10 single point, 2 runs (56 atoms, 16 k-points, spin-polarised): 11 to 15 s each on 16 vCPUs (AMD EPYC).", "r²SCAN+rVV10 relaxation, 5 runs (56 atoms): from 19 s (72 k-points, 2 steps) to 41 s (16 k-points, 14 steps) on 16 vCPUs, summing to 2.4 min.", "r²SCAN+rVV10 single point with band energies, 3 runs (56 atoms, 16 k-points): from 14 s (bands at 45 k-points) to 23 s (bands at 82 k-points) on 16 vCPUs (AMD EPYC), summing to 57 s.", "Together these used 64 vCPU-minutes."]}}